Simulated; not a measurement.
{"formula": "SrCaS6", "space_group": "C2", "property": "elastic stiffness", "method": {"name": "r²SCAN, from the stresses under small strains with the atoms relaxed, at 0 K", "program": "our DFT code", "known_error": "In our tests of r²SCAN on semiconductors and insulators without moments, the bulk modulus was typically 6% from the measured one (167 crystals), and the shear modulus 4%, mostly too high (57)."}, "notes": ["The remaining notes are on the crystal's structure and ground state.", "The gap in r²SCAN is typically 20 to 30% too narrow, by our tests."], "caution": "Some of these results are doubtful; see the notes after them.", "structure": {"cell": {"a": 7.881, "b": 7.075, "c": 6.838, "beta": 90.7}, "sites": [["Sr", "2a", 0, 0, 0], ["Ca", "2b", 0, 0.495, 0.5], ["S", "2a", 0, 0.456, 0], ["S", "2b", 0, 0.9697, 0.5], ["S", "4c", 0.1583, 0.6331, 0.8441], ["S", "4c", 0.1751, 0.1493, 0.6342]], "relaxed_in": "r²SCAN", "starting_structure": "a calculated one from the Open Quantum Materials Database"}, "values": {"bulk_modulus_GPa": null, "shear_modulus_GPa": null, "young_modulus_GPa": null, "poisson_ratio": null, "elastically_stable": null, "elastic_constants_GPa": null, "density_g_per_cm3": 2.79}, "ground_state": {"method": "r²SCAN", "program": "our DFT code", "energy_above_hull_meV_per_atom": 66, "magnetic_order": "none"}, "repeats": [{"of": "small strains", "report": ["Where the record gives no value, any figure that this repeat has for it isn't a value either.", "VASP relaxed and strained the crystal again, in r²SCAN.", "Elastic constants in GPa (atoms relaxed under strains of about 1%, x along a and y in the plane of a and b): C₁₁ = 61.1, C₁₂ = 33.0, C₁₃ = 33.3, C₂₂ = 49.3, C₂₃ = 23.4, C₃₃ = 48.4, C₄₄ = 1.6, C₅₅ = 25.7, C₆₆ = −18.5, C₁₅ = 1.6, C₂₅ = 3.6, C₃₅ = −3.5, C₄₆ = −10.1.", "The crystal is mechanically unstable, and has no moduli: a strain in the proportions ε₄ = 0.4, ε₆ = 1 lowers its energy."], "run_times": {"this_calculation": ["The learned potential PET-OMat, finite-difference Hessian to precondition DFT's relaxation, 9 runs (8 atoms): 10 to 12 s each on 4 vCPUs (AMD EPYC), summing to 1.7 min."]}}], "notes_on_the_results": {"notes": ["Two cells with opposite strains lie on average 0.13 meV per atom lower than they would if their stress were linear in the strain, so the stresses give no reliable elastic constants. That happens where the structure is a shallow saddle at 0 K, so that a small strain of either sign tips its atoms off their places.", "A linear fit to the stresses all the same gives, in GPa, C₁₁ = 61.2, C₁₂ = 33.0, C₁₃ = 33.5, C₂₂ = 49.0, C₂₃ = 23.3, C₃₃ = 48.4, C₄₄ = 1.6, C₅₅ = 25.7, C₆₆ = −18.1, C₁₅ = 1.6, C₂₅ = 3.4, C₃₅ = −3.3, C₄₆ = −10.0 (atoms relaxed under strains of about 1%, x along a and y in the plane of a and b). By those the crystal would be mechanically unstable, but such a fit can't show that it is. These numbers may be far off, and don't count as results."]}, "run_times": {"this_property": ["Our DFT code, r²SCAN relaxation in a fixed cell for the elastic constants, 9 runs (8 atoms, 96 k-points): from 8 s (4 steps) to 20 s (8 steps) on 16 vCPUs (AMD EPYC), summing to 2.1 min."]}}